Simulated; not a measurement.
{"formula": "Fe2(C2O4)(HPO4)2·4H2O", "space_group": "P2_1/c", "property": "band gap and magnetic moments under pressure", "method": {"name": "r²SCAN+U+rVV10 (U = 2.5 eV on Fe), from cells of slightly less and more volume with the shape and atoms relaxed, at 0 K", "program": "dft", "known_error": "In our tests of r²SCAN on nine mostly stiff crystals without moments, the gap's dE/d ln V was on average 1.0 eV from the measured one and its dE/dP 7 meV per GPa, though a soft crystal's error per GPa can be many times that, and those tests say nothing of a magnet's slopes."}, "notes": ["The remaining notes are on the crystal's structure and ground state.", "In our tests on oxides, the gap in r²SCAN with a U missed measured ones by 0.5 eV on average, and was about as often too wide as too narrow.", "r²SCAN+U+rVV10 can choose the wrong magnetic order, or give one to a crystal that really has none."], "caution": "Some of these results are doubtful; see the notes after them.", "structure": {"cell": {"a": 7.035, "b": 9.225, "c": 9.452, "beta": 102.58}, "sites": [["Fe", "4e", 0.1878, 0.1861, 0.4665], ["H", "4e", 0.1848, 0.6797, 0.4553], ["H", "4e", 0.2739, 0.6318, 0.6691], ["H", "4e", 0.2438, 0.5174, 0.464], ["H", "4e", 0.4133, 0.1772, 0.2012], ["H", "4e", 0.4897, 0.6598, 0.4355], ["C", "4e", 0.4668, 0.5362, 0.0632], ["P", "4e", 0.0394, 0.6014, 0.7841], ["O", "4e", -0.0012, 0.193, 0.5892], ["O", "4e", 0.0417, 0.0603, 0.3162], ["O", "4e", 0.1089, 0.1342, 0.8568], ["O", "4e", 0.2478, 0.6511, 0.7681], ["O", "4e", 0.2892, 0.6131, 0.5014], ["O", "4e", 0.319, 0.0138, 0.5978], ["O", "4e", 0.3862, 0.1784, 0.0948], ["O", "4e", 0.4325, 0.1424, 0.3792]], "relaxed_in": "r²SCAN+U+rVV10 (U = 2.5 eV on Fe)", "starting_structure": "a calculated one from the Materials Project"}, "values": {"gap_slope_with_pressure_meV_per_GPa": 14.2, "gap_slope_with_log_volume_eV": -0.56, "least_direct_gap_slope_with_log_volume_eV": -0.55, "log_moment_slope_with_log_volume": 0.0, "hydrostatic_bulk_modulus_GPa": 39.6}, "ground_state": {"method": "r²SCAN+U+rVV10", "program": "dft", "energy_above_hull_meV_per_atom": 20, "band_gap_eV": 2.98, "magnetic_order": "antiferromagnetic"}, "notes_on_the_results": {"notes": ["With 2% less and more volume (steps of 0.02 in ln V), and the shape and atoms relaxed, in the same magnetic order, the pressure changes by +0.82 and −0.76 GPa, which is a bulk modulus of 39.6 GPa. Each 1% of volume changes a by 0.52%, b by 0.22% and c by 0.29%, and the angles too.", "The r²SCAN+U+rVV10 gap changes by +10 meV when squeezed and by −12 meV when stretched, so dE/d ln V is −0.56 eV and dE/dP is 14.2 meV per GPa.", "The gap stays direct, so the least direct gap has nearly the same slope.", "The integral of the spin density's size, which is 0.31 μB per atom, changes by 0.00% when squeezed and by 0.00% when stretched, so d ln m/d ln V is 0.00.", "A slope of under 1 eV in the volume is within the method's error, so even its sign is unsure."]}, "run_times": {"this_property": ["r²SCAN+U+rVV10 relaxation in a fixed cell, 7 runs (128 atoms, 36 k-points, spin-polarised): from 2.3 min (4 steps) to 11 min (8 steps) on 16 vCPUs (Intel Xeon), summing to 33 min.", "r²SCAN+U+rVV10 single point with band energies, 3 runs (128 atoms, 36 k-points, bands at 34 k-points, spin-polarised): 2.5 to 5.7 min each on 16 vCPUs (Intel Xeon), summing to 14 min.", "Together these used 12 vCPU-hours."]}}